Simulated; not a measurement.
{"formula": "La8Ru3Ir", "space_group": "Cm", "property": "relaxed structure and formation energy", "method": {"name": "r²SCAN", "program": "our DFT code", "known_error": "On alloys and other crystals with few anions or none in our tests, it missed measured formation enthalpies by 0.05 eV per atom and volumes by 1.5% on average. Its competing phases and elements may have used any of our builds. Put on one zero, their energies agreed within 0.13 meV per atom in nine of ten, but about one magnetic run in fifty ended in another state."}, "notes": ["A learned potential took the relaxation's first steps, and DFT finished it. No distortion of lower symmetry was looked for, except any that an order of spins or orbitals brings, so the crystal may be unstable against one.", "The values with spin–orbit coupling rest on a further run, with no atom moved. All the others leave it out. In our tests on six compounds, our DFT code and VASP differed by 0.01 eV per atom on average in the coupling's effect on the formation energy.", "The hull is built from a list of measured and predicted phases of these elements, in the same method. Most of those were relaxed by a learned potential and then loosely by DFT, which in a few left the potential's cell as it was.", "In our tests the cohesive energies of 22 transition metals missed by 0.4 eV per atom on average, and a compound carries its elements' errors in proportion.", "The states at the Fermi level are averaged over about 0.1 eV.", "A label such as La1 counts that element's sites, in the structure's order.", "The formation energy is relative to double hcp La, hcp Ru and fcc Ir.", "Our list of phases has no other structure of this formula, so none was compared."], "values": {"formation_energy_eV_per_atom": -0.323, "energy_above_hull_meV_per_atom": 87, "cohesive_energy_eV_per_atom": 5.11, "band_gap_eV": 0.0, "states_at_fermi_level_per_eV_per_atom": 0.71, "unenhanced_sommerfeld_coefficient_mJ_per_K2_per_mol_of_atoms": 1.68, "density_g_per_cm3": 6.25, "volume_Å3_per_atom": 35.58, "magnetic_order": "none", "formation_energy_with_spin_orbit_eV_per_atom": -0.312, "band_gap_with_spin_orbit_eV": 0.0, "states_at_fermi_level_with_spin_orbit_per_eV_per_atom": 0.72, "dimensions_of_bonding": 3, "is_polar": true, "nearest_neighbours_Å": {"La–Ru": 2.47, "La–Ir": 2.78}, "neighbours": {"La1": "2 Ru at 2.50 and 2.65 Å (178° apart) and 7 La at 3.94 to 4.04 Å", "La2": "3 Ru (1 at 2.64, 1 at 2.67 and 1 at 3.18 Å, the nearest two 160° apart) and 10 La at 3.89 to 4.14 Å", "La3": "2 Ru at 2.51 and 3.21 Å, 1 Ir at 2.84 Å and 10 La at 3.89 to 4.19 Å", "La4": "1 Ru at 2.47 Å, 1 Ir at 2.78 Å (Ru–La–Ir 180°) and 8 La at 3.92 to 4.17 Å", "La5": "3 Ru (2 at 2.86 and 1 at 3.12 Å), 1 Ir at 3.08 Å and 11 La at 3.93 to 4.23 Å", "La6": "2 Ru at 2.86 Å, 1 Ir at 2.96 Å and 10 La at 3.91 to 4.23 Å", "La7": "3 Ru (2 at 2.86 and 1 at 3.05 Å) and 9 La at 3.92 to 4.11 Å", "La8": "2 Ir at 2.84 Å, 2 Ru at 3.11 and 3.25 Å and 10 La at 3.91 to 4.23 Å", "Ru1, Ru2 and Ru3": "6 La at 2.47 to 3.25 Å [octahedron, uneven bonds, angles 78 to 102°]", "Ir": "6 La at 2.78 to 3.08 Å [octahedron, uneven bonds, angles 85 to 95°]"}, "lowest_mixture_of_other_formulas": [{"formula": "La2Ru", "space_group": "Pnma", "share_of_atoms": 0.75, "formation_energy_eV_per_atom": -0.319, "structure_is_from": "OQMD"}, {"formula": "La2Ir", "space_group": "Pnma", "share_of_atoms": 0.25, "formation_energy_eV_per_atom": -0.685, "structure_is_from": "Alexandria"}], "energy_above_that_mixture_meV_per_atom": 87}, "structure": {"cell": {"a": 17.304, "b": 5.651, "c": 9.196, "beta": 108.26}, "sites": [["La", "2a", 0, 0, 0], ["La", "2a", 0.0977, 0, 0.6662], ["La", "2a", 0.2064, 0, 0.355], ["La", "2a", 0.3081, 0, 0.005], ["La", "2a", 0.428, 0, 0.676], ["La", "2a", 0.5345, 0, 0.3202], ["La", "2a", 0.774, 0, 0.6951], ["La", "2a", 0.8828, 0, 0.3424], ["Ru", "2a", 0.0549, 0, 0.3038], ["Ru", "2a", 0.2571, 0, 0.7226], ["Ru", "2a", 0.953, 0, 0.7141], ["Ir", "2a", 0.3642, 0, 0.323]], "relaxed_in": "r²SCAN", "before_relaxation": {"source": "a calculated one from the Alexandria database", "space_group": "Cm", "cell": {"a": 17.305, "b": 5.681, "c": 9.164, "beta": 108.32}, "sites": [["La", "2a", 0, 0, 0], ["La", "2a", 0.0995, 0, 0.6636], ["La", "2a", 0.2104, 0, 0.3514], ["La", "2a", 0.3128, 0, 0.0022], ["La", "2a", 0.4308, 0, 0.674], ["La", "2a", 0.5384, 0, 0.3199], ["La", "2a", 0.775, 0, 0.6881], ["La", "2a", 0.8849, 0, 0.3401], ["Ru", "2a", 0.0544, 0, 0.3045], ["Ru", "2a", 0.26, 0, 0.711], ["Ru", "2a", 0.952, 0, 0.7061], ["Ir", "2a", 0.3684, 0, 0.321]]}}, "notes_on_the_results": {"notes": ["No lower state came from starting with parallel spins."]}, "run_times": {"relaxation_and_ground_state": ["The learned potential PET-MAD, first guess at the structure, which DFT may not use (12 atoms): 10 s on 4 vCPUs (Intel Xeon).", "Our DFT code, r²SCAN single point, 2 runs (12 atoms): 25 s (80 k-points, light settings) and 92 s (30 k-points, spin-polarised) on 4 vCPUs (AMD EPYC).", "Our DFT code, r²SCAN single point, 2 runs (12 atoms, 80 k-points, spin-polarised, light settings): 19 to 85 s each on 16 vCPUs.", "Our DFT code, r²SCAN relaxation, 2 runs (12 atoms): 86 s (108 k-points, 8 steps) and 90 s (225 k-points, 5 steps) on 16 vCPUs (Intel Xeon).", "Our DFT code, r²SCAN single point with band energies (12 atoms, 120 k-points, bands at 178 k-points): 39 s on 16 vCPUs (AMD EPYC).", "Our DFT code, r²SCAN single point with density of states (12 atoms, 50 k-points, 400-point k-mesh for the density of states): 63 s on 16 vCPUs (Intel Xeon).", "Our DFT code, r²SCAN+SOC single point with density of states (12 atoms, 50 k-points, 400-point k-mesh for the density of states): 2.1 min on 16 vCPUs (AMD EPYC).", "Together these used 2.4 vCPU-hours."]}}